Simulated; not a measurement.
{"material": "amorphous As₂₃Te₆₈S₉", "family": "selector and phase-change alloys", "design": {"base": "Te", "second": "S", "second_percent": 9, "third": "As", "third_percent": 23, "fourth": null, "fourth_percent": 0}, "nominal_atomic_percent": {"As": 23.0, "S": 9.0, "Te": 68.0}, "method": "One cell of this glass, which learned potentials quenched from the melt and DFT then relaxed. One cell's values scatter about the glass's. The melts were cooled under a load, which was chosen to bring six trial glasses near their measured densities. So fast a quench leaves more disorder than a real glass has, and the composition may really crystallise or unmix. VASP then calculated the cells in r²SCAN+rVV10 at one k-point, without spin. A cell counts as relaxed if no force is over 0.15 eV/Å. A learned potential proposes how the ions follow a strain or a field, and directions in which it slides are pinned. That can leave one cell's modulus a fifth too high. The moduli are Voigt's averages, an upper bound. Neighbours are counted within 0.4 Å of the sum of their covalent radii but not across four-membered rings, and their means are over the atoms. The mean bond length averages each kind of bond's median. The formation energy is from the elements' crystals and molecules, whose runs had their own cutoff and k-meshes, with no correction. The electrons' responses are plain r²SCAN's. The spectrum is of independent electrons on a finer mesh, with the empty bands raised by HSE06's shift. Tauc's line is fitted where α is 100,000 to 400,000 per cm. The index is at 1550 nm, from that spectrum alone. The index leaves out the defects' absorption, below the Tauc gap or under 0.25 eV in r²SCAN. A nearly gapless cell's index can be a fifth from the others'.", "check_against_measurements": {"summary": "Against measurements on chalcogenide films and glasses, this method's mean error, and its root-mean-square error in a change, were: density 3% low and 4% (32 cases, and 1 with no value); Young's modulus 14% low and 20% (32 cases); index 7% high and 11% (18 cases); dielectric constant κ 4% high and 24% (8 cases, and 2 with no value); Tauc gap 22% low and 29% (27 cases). Over amorphous materials of all sorts, they were 1% high and 2% for 50 bond lengths, and 1% high and 13% for 53 coordination numbers. Between like materials the Tauc gap did no better than predicting no change. There were too few cases to judge dielectric constant κ. No formation energy or thermal conductivity was compared.", "properties": {"density": {"bar": "met", "least_change_taken_as_resolved": "10%"}, "Young's modulus": {"bar": "missed, with an error in a change of 20%, against a bar of 13% and 44% for predicting no change", "least_change_taken_as_resolved": "22%"}, "refractive index": {"bar": "missed, with an error in a change of 11%, against a bar of 3.5% and 22% for predicting no change", "least_change_taken_as_resolved": "13%"}, "mean bond length": {"bar": "missed, with an error in a change of 2.7% among films, against a bar of 2% and 22% for predicting no change", "least_change_taken_as_resolved": "4%"}, "mean coordination number": {"bar": "missed, with an error in a change of 13% (15% among films), against a bar of 10% and 69% for predicting no change", "least_change_taken_as_resolved": "17%"}}, "failed": {"Tauc gap, between like materials": "an error in a change of 29%, against a bar of 9% and 24% for predicting no change"}}, "atoms_in_the_cell": {"As": 24, "S": 9, "Te": 70}, "density_g_per_cm3": 5.265, "youngs_modulus_gpa": 17.835, "mean_coordination": 2.35, "mean_bond_length_angstrom": 2.679, "formation_energy_ev_per_atom": 0.086, "bulk_modulus_gpa": 15.743, "shear_modulus_gpa": 6.801, "failures": [], "structure_from_the_learned_potential": {"cubic_cell_side_angstrom": 14.921, "positions_angstrom": {"As": [[9.782, 12.515, 13.789], [10.016, 11.265, 5.153], [2.049, 11.468, 7.083], [2.107, 13.949, 14.328], [12.191, 7.856, 11.009], [2.382, 14.194, 11.872], [9.255, 5.711, 6.141], [8.082, 1.367, 13.508], [11.755, 14.674, 0.834], [2.556, 1.933, 1.62], [13.487, 1.339, 14.841], [9.889, 2.027, 5.974], [11.395, 2.661, 4.047], [0.218, 6.236, 4.315], [3.372, 6.23, 7.953], [0.377, 6.331, 10.06], [6.516, 4.685, 7.978], [14.478, 6.031, 12.432], [13.991, 8.846, 6.379], [6.813, 7.926, 12.407], [8.489, 7.818, 2.423], [7.471, 9.421, 4.064], [5.682, 8.756, 6.846], [14.068, 12.232, 11.189]], "S": [[5.846, 8.048, 4.676], [11.268, 14.236, 13.56], [3.486, 8.339, 7.016], [13.45, 7.338, 9.207], [0.255, 6.914, 6.506], [2.148, 1.295, 14.42], [7.743, 6.576, 7.518], [12.294, 5.839, 12.006], [4.709, 4.977, 6.572]], "Te": [[12.419, 12.028, 5.948], [0.279, 10.098, 8.457], [9.417, 14.86, 4.332], [8.733, 1.515, 10.319], [9.566, 9.779, 1.048], [6.371, 9.776, 14.233], [8.228, 13.486, 0.777], [11.889, 13.042, 9.958], [3.907, 11.86, 8.924], [2.688, 4.124, 11.666], [11.714, 0.378, 7.338], [2.036, 8.083, 3.614], [4.66, 13.439, 14.827], [0.17, 10.097, 4.316], [12.622, 4.542, 5.408], [9.037, 4.466, 10.218], [9.349, 8.547, 12.567], [2.445, 11.633, 11.42], [0.136, 5.201, 1.089], [2.91, 4.987, 0.665], [5.213, 6.111, 9.857], [7.66, 3.872, 5.13], [5.759, 11.406, 6.429], [7.403, 3.897, 13.304], [13.118, 13.959, 4.01], [11.82, 7.504, 3.892], [1.806, 4.119, 4.735], [11.52, 5.09, 0.746], [3.106, 9.301, 14.728], [6.302, 7.468, 1.013], [3.365, 13.346, 4.445], [8.82, 1.266, 1.118], [14.438, 9.067, 13.123], [0.509, 13.506, 7.684], [8.338, 0.126, 7.968], [5.25, 1.903, 4.328], [3.982, 5.332, 3.237], [10.802, 4.51, 7.958], [6.179, 4.312, 0.924], [8.769, 11.133, 7.558], [3.148, 7.162, 12.909], [2.155, 0.674, 6.843], [13.474, 12.726, 1.463], [0.573, 8.624, 0.81], [5.579, 0.541, 7.626], [11.977, 1.78, 9.715], [6.287, 11.179, 2.377], [6.603, 14.384, 4.473], [12.871, 11.313, 13.412], [14.444, 3.183, 9.092], [1.522, 14.795, 2.996], [2.163, 8.288, 10.509], [5.27, 1.542, 1.494], [10.162, 8.72, 5.885], [8.701, 12.791, 11.341], [3.598, 11.097, 2.761], [14.542, 2.56, 6.239], [14.712, 14.7, 11.702], [9.686, 4.171, 2.73], [14.372, 2.584, 2.066], [6.109, 11.884, 11.772], [11.643, 3.012, 13.888], [12.081, 9.859, 2.449], [0.063, 3.404, 12.247], [5.981, 9.398, 10.385], [2.525, 2.373, 9.275], [5.3, 2.069, 9.888], [5.461, 0.833, 13.368], [9.711, 7.487, 9.998], [11.444, 10.589, 8.767]]}}, "structure_relaxed_by_dft": {"cubic_cell_side_angstrom": 15.147, "positions_angstrom": {"As": [[9.913, 12.692, 14.179], [10.184, 11.454, 5.213], [2.146, 11.599, 7.178], [2.243, 14.076, 14.485], [12.428, 8.104, 11.313], [2.455, 14.32, 12.002], [9.45, 5.877, 6.302], [8.185, 1.369, 13.772], [11.962, 14.96, 0.862], [2.496, 1.842, 1.603], [13.713, 1.329, 14.932], [10.163, 1.93, 6.048], [11.674, 2.633, 4.168], [0.116, 6.5, 4.326], [3.466, 6.346, 7.895], [0.392, 6.515, 10.198], [6.605, 4.801, 8.045], [14.801, 6.166, 12.589], [14.155, 9.073, 6.488], [6.838, 7.969, 12.455], [8.704, 7.951, 2.522], [7.584, 9.635, 4.007], [5.814, 8.957, 6.849], [14.178, 12.444, 11.317]], "S": [[5.994, 8.241, 4.681], [11.394, 14.401, 13.848], [3.613, 8.487, 7.049], [13.733, 7.675, 9.473], [0.151, 7.119, 6.525], [2.202, 1.194, 14.593], [7.861, 6.672, 7.656], [12.582, 6.061, 12.216], [4.864, 5.121, 6.574]], "Te": [[12.526, 12.206, 6.181], [0.385, 10.196, 8.539], [9.788, 15.008, 4.368], [8.846, 1.611, 10.555], [9.824, 9.788, 1.023], [6.473, 9.696, 14.442], [8.533, 13.63, 1.092], [11.984, 13.374, 10.211], [4.001, 12.009, 9.088], [2.677, 4.165, 11.73], [11.921, 0.396, 7.565], [1.945, 8.341, 3.647], [4.851, 13.672, 14.968], [0.091, 10.351, 4.425], [12.834, 4.612, 5.468], [9.2, 4.539, 10.331], [9.373, 8.575, 12.648], [2.466, 11.754, 11.499], [0.131, 5.291, 0.981], [2.875, 4.975, 0.584], [5.193, 6.194, 9.873], [7.9, 4.066, 5.158], [5.88, 11.596, 6.394], [7.379, 3.867, 13.673], [13.224, 14.131, 4.136], [11.864, 7.735, 4.157], [1.846, 4.46, 4.69], [11.689, 5.022, 0.73], [3.161, 9.238, 15.007], [6.654, 7.368, 1.004], [3.36, 13.537, 4.415], [8.887, 1.257, 1.174], [14.723, 9.288, 13.275], [0.593, 13.611, 7.738], [8.365, 0.147, 8.305], [5.659, 1.794, 4.413], [3.865, 5.62, 3.134], [10.942, 4.515, 8.064], [6.309, 4.23, 1.089], [8.762, 11.512, 7.582], [3.135, 7.084, 13.134], [2.231, 0.551, 6.939], [13.58, 12.964, 1.586], [0.539, 8.747, 0.795], [5.578, 0.365, 7.912], [12.262, 1.841, 9.889], [6.291, 11.257, 2.248], [7.022, 14.54, 4.697], [13.149, 11.556, 13.62], [14.592, 3.364, 9.123], [1.486, 14.901, 2.943], [2.349, 8.303, 10.695], [5.33, 1.43, 1.563], [10.125, 8.962, 6.074], [8.487, 13.272, 11.98], [3.589, 11.317, 2.635], [14.767, 2.751, 6.396], [15.051, 14.884, 11.615], [9.904, 4.117, 2.853], [14.635, 2.588, 1.91], [6.049, 11.932, 12.179], [11.891, 3.046, 13.992], [12.211, 10.033, 2.651], [0.034, 3.517, 12.484], [6.064, 9.606, 10.552], [2.387, 2.346, 9.347], [5.132, 2.015, 10.021], [5.549, 0.937, 13.629], [10.002, 7.532, 10.161], [11.411, 10.971, 8.932]]}}, "run_times": ["melt and quench on a learned NEP in LAMMPS, and an anneal on PET-MAD-S 1.6, 6 runs (97 to 103 atoms): 1,040 to 1,162 s each on 4 vCPUs (AMD EPYC).", "r²SCAN+rVV10 relaxation in VASP, 6 runs (97 to 103 atoms): 945 to 4,012 s each on 16 vCPUs (AMD EPYC, Intel Xeon).", "r²SCAN response to a field in VASP, with no result, 3 runs: 113 to 145 s each on 16 vCPUs (AMD EPYC, Intel Xeon).", "r²SCAN+rVV10 elastic constants in VASP, 5 runs (97 to 103 atoms): 918 to 2,038 s each on 16 vCPUs (AMD EPYC, Intel Xeon).", "HSE06 levels in VASP, 4 runs (97 to 103 atoms): 158 to 387 s each on 16 vCPUs (AMD EPYC, Intel Xeon).", "r²SCAN optical spectrum in VASP, 4 runs (97 to 103 atoms): 842 to 956 s each on 16 vCPUs (AMD EPYC, Intel Xeon).", "r²SCAN response to a field in VASP (103 atoms): 4,640 s on 16 vCPUs (AMD EPYC).", "r²SCAN+rVV10 force constants in VASP (103 atoms): 664 s on 16 vCPUs (AMD EPYC).", "r²SCAN+rVV10 elastic constants in VASP, with no result: 1,487 s on 16 vCPUs (AMD EPYC)."]}